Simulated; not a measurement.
{"formula": "Ba6RhAu", "space_group": "C2/m", "property": "Mössbauer parameters", "of": {"nucleus": "197Au"}, "method": {"name": "r²SCAN+rVV10", "program": "dft", "known_error": "Those of linear gold(I) were 11 to 38% too small, and those of square-planar gold(III) up to 1.9 mm/s off, most of all where the measured one is near zero."}, "notes": ["Spin–orbit coupling is left out, which can move the gradients at and beside Au. In our tests it moved some heavy elements' by next to nothing, and Bi's in Bi₂Se₃ by over half.", "The line was fitted to shifts from −1.47 to +2.45 mm/s, so one outside that range may be further off."], "values": {"sites": {"Au": {"isomer_shift_mm_per_s": null, "quadrupole_splitting_mm_per_s": 0.57, "Vzz_1e21_V_per_m2": 5.33, "asymmetry": 0.21, "Vzz_axis": "at 41° to its shortest bond (to Ba)"}}}, "structure": {"cell": {"a": 7.833, "b": 13.593, "c": 7.807, "beta": 107.62}, "sites": [["Ba", "4i", 0.2477, 0, 0.7659], ["Ba", "8j", 0.2305, 0.1569, 0.2427], ["Rh", "2a", 0, 0, 0], ["Au", "2d", 0, 0.5, 0.5]], "relaxed_in": "r²SCAN+rVV10", "starting_structure": "a calculated one from the Open Quantum Materials Database"}, "ground_state": {"method": "r²SCAN+rVV10", "program": "dft", "energy_above_hull_meV_per_atom": 4, "magnetic_order": null}, "notes_on_the_results": {"notes": ["The parameters are for atoms at rest. Velocities are for the γ ray of 77.3 keV. The splitting has the sign of eQVzz, for the ground level's tabulated quadrupole moment Q of +547 mb (Stone, IAEA, INDC(NDS)-0833, 2021).", "At Au the isomer shift comes out as +8.81 mm/s.", "By Löwdin's projections in the DFT code, Au's d orbitals hold 9.68 electrons, and dxy + dx²−y² − (dxz + dyz)/2 − dz² is +0.01, with z along the axis of Vzz. These counts move charge from anions to cations, so they compare only between sites with like neighbours, and to about 0.03 electron. A positive imbalance makes Vzz more positive, but uneven p orbitals, which aren't counted, often outweigh it.", "The isomer shift is against a source in Pt, from the density at the nucleus by a straight line that is fitted to the measured shifts of 12 sites. It misses those by nearly a fifth of their range, so the shift isn't given as a value."]}, "run_times": {"this_property": ["r²SCAN+rVV10 single point with electric field gradients (8 atoms, 972 k-points): 59 s on 16 vCPUs (Intel Xeon).", "r²SCAN+rVV10 single point with electric field gradients on a coarser k-mesh as a check (8 atoms, 8×8×8 k-mesh): 2.3 min on 4 vCPUs (Intel Xeon).", "r²SCAN+rVV10 single point (8 atoms, 294 k-points): 15 s on 16 vCPUs (AMD EPYC).", "Together these used 29 vCPU-minutes."]}}